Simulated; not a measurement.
{"fragment": "SiCl4", "formula": "SiCl4", "face": "CsCl-type RuSi(110)", "about": "Part of a network of reactions for the thermal atomic layer deposition of RuSi on itself. The slab was cut from the crystal at rev-vdW-DF2's lattice (a = 2.931 Å), and is 6.3 Å thick, with its lowest 50% of atoms held and Ru and Si outermost. In rev-vdW-DF2 it had the lowest surface energy of 8 endings of 5 low-index faces that aren't polar, each in its smallest cell, at chemical potentials midway between those of the film's equilibria with its two neighbouring solids. In rev-vdW-DF2's tests of this slab with Cl, CO and an adatom, a finer k-mesh than the energies' moved an energy of adsorption by up to 0.03 eV (1.5%), a wider cell (where the site was the same) by 0.02 eV (1.1%), and more held layers by 0.04 eV (2.2%), where the percentages are of those energies' mean size. The film is taken to be this form of the crystal, though it may grow in another, or be amorphous.", "method": "Plane-wave PAW DFT. rev-vdW-DF2 made the structures and vibrations, from starts that learned potentials proposed, and r²SCAN+rVV10, optB88-vdW and RPBE are single points on those structures. optB88-vdW is close kin to rev-vdW-DF2, so their agreement shows little, and RPBE has no dispersion, so it binds large fragments too weakly. A star marks what is adsorbed. Each fragment is alone in its cell on a clean face, where a film that grows is crowded and rough. Energies are electronic, with no zero-point energy unless they say so. The slab is Ru32Si32, with its lowest 32 atoms held, in a cell of 0.97 nm² by 25 Å, with a dipole correction. Its k-mesh is 2×2 shifted for structures and 3×3 for energies, which are extrapolated from a Gaussian smearing of 0.2 eV. Each energy had a search for lower electronic states. rev-vdW-DF2's also tested for a magnet, and the other methods have spin only where it found one. Free molecules and solids were relaxed in rev-vdW-DF2 too, in cells and meshes of their own, and each method has one cutoff for them and the slab. Atoms count as bonded within 1.22 times the sum of their covalent radii plus 0.1 Å, and hollows of different stacking aren't told apart. Wavenumbers are with the slab held still, so by the reduced mass the stretch of a bond to one of its atoms is too low, by up to about half where that atom is much the lighter.", "search": "The learned potential PET-MAD relaxed 112 starts, which were made by bringing the free molecule down onto the face, so a form that lies behind a barrier isn't among them. It then tried 96 changes to the lowest. Another learned potential relaxed 144 more starts. DFT relaxed 5 of the proposed structures.", "known_errors": ["Against 9 binding energies of H, O and small molecules on Ru, Rh and Ir, derived from measurements, the mean absolute error was 0.33 eV (29% of the mean size) in rev-vdW-DF2, 0.49 (43%) in r²SCAN+rVV10, 0.33 (29%) in optB88-vdW and 0.29 (25%) in RPBE. In rev-vdW-DF2, all of them were too strong. RPBE's error is mostly that of NH₃ and two alkanes, which it binds too weakly or not at all. In rev-vdW-DF2, 7 differences between them of over 0.2 eV (0.61 on average) were 25% off, and 100% had the right sign. So rev-vdW-DF2 missed our pass mark (0.2 eV and 25%, with differences under 50% off and 85% right in sign). Trends between faces are barely tested. No measured case had a halogen, a precursor or a large ligand, or was on Mo or a compound.", "A random 75 early fragments were searched again, about three times as hard and from another seed. In rev-vdW-DF2 that found a state over 0.1 eV lower (3% of a mean formation energy) in 6 of them, by at most 0.8 eV. The larger ones among them had had about 50 to 65 starts on PET-MAD, where later ones have 112."], "adsorption_energy_eV": {"reaction": "SiCl4(g) → SiCl4*", "rev-vdW-DF2": -0.42, "r²SCAN+rVV10": -0.52, "optB88-vdW": -0.51, "RPBE": 0.4, "range": "0.92 eV, 199% of their mean size (0.10 eV without RPBE)", "signs": "differ, but only by RPBE's"}, "formation_energy_eV": {"reaction": "4 HCl(g) + SiH4(g) → SiCl4* + 4 H2(g)", "rev-vdW-DF2": -3.57, "r²SCAN+rVV10": -3.85, "optB88-vdW": -3.77, "RPBE": -2.35, "range": "1.50 eV, 44% of their mean size (0.28 eV without RPBE)", "signs": "agree"}, "desorption": {"about": "Whole, by detailed balance with an ideal gas, assuming that every collision sticks with no barrier, on 15 sites a nm². It may react sooner. The adsorbate's atoms vibrate harmonically on a rigid slab, with imaginary modes and those under 50 cm⁻¹ raised to that, which understates the entropy of what is loosely bound.", "°C": [200, 300, 400], "rev-vdW-DF2_zero_point_change_on_adsorbing_eV": 0.01, "free_energy_of_adsorption_at_10_Pa_eV": {"rev-vdW-DF2": [0.75, 0.98, 1.21], "r²SCAN+rVV10": [0.64, 0.87, 1.1], "optB88-vdW": [0.66, 0.89, 1.12]}, "log10_rate_constant_per_s": {"rev-vdW-DF2": [11.8, 12.4, 12.8], "r²SCAN+rVV10": [10.7, 11.4, 11.9], "optB88-vdW": [10.8, 11.6, 12.1], "range": [1.1, 1.0, 0.9]}, "unbound_at_this_structure_or_too_weakly_bound_for_a_rate_in": ["RPBE"]}, "in_rev-vdW-DF2": {"bonded": "no bond to the slab", "bonds_to_the_slab_Å": "none, and the nearest contact is 3.14 Å", "own_bonds_Å": {"Cl1–Si2": 2.05, "Si2–Cl3": 2.03, "Si2–Cl4": 2.05, "Si2–Cl5": 2.03}, "bader_charge_e": -0.03, "bader_charges_e": {"Cl1": -0.72, "Si2": 2.85, "Cl3": -0.71, "Cl4": -0.72, "Cl5": -0.72}, "work_function_eV": {"clean": 5.14, "with_it": 4.66}, "largest_move_of_a_slab_atom_Å": 0.05, "wavenumbers_cm-1": "17 19 25 29 37 39 138 139 200 204 204 387 552 577 596", "structure_Å": "Cl1 0.00 0.00 3.02; Si2 -0.31 -1.82 3.91; Cl3 -0.71 -1.54 5.89; Cl4 -1.92 -2.72 3.02; Cl5 1.33 -2.98 3.68"}, "run_times": ["a search for a fragment's poses with the learned potential PET-MAD (69 atoms): 514 s on 16 vCPUs (AMD EPYC).", "relaxations with a learned potential, and not DFT (69 atoms): 18 s on one shared H100.", "rev-vdW-DF2 relaxation of a slab, 6 runs (64 to 69 atoms): 22 to 184 s each on 16 vCPUs (AMD EPYC).", "rev-vdW-DF2 single point on a slab, with a search for lower electronic states, 3 runs (64 to 69 atoms): 13 to 245 s each on 16 vCPUs (AMD EPYC).", "r²SCAN+rVV10 single point on a slab, with a search for lower electronic states, 2 runs (64 to 69 atoms): 79 to 134 s each on 16 vCPUs (AMD EPYC).", "optB88-vdW single point on a slab, with a search for lower electronic states, 2 runs (64 to 69 atoms): 22 to 42 s each on 16 vCPUs (AMD EPYC).", "RPBE single point on a slab, with a search for lower electronic states, 2 runs (64 to 69 atoms): 19 to 35 s each on 16 vCPUs (AMD EPYC).", "rev-vdW-DF2 force constants of an adsorbate by finite differences in the DFT code (69 atoms): 341 s on 16 vCPUs (AMD EPYC)."]}